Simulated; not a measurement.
{"material": "amorphous C₉₃H₇ at 2.508 g/cm³", "nominal_atomic_percent": {"C": 93.0, "H": 7.0}, "how_its_cells_were_made": "Learned potentials (NEPs) cooled 6 melts of about 106 atoms (starting temperature 4000 K) at 140 to 560 K/ps, at the stated density. Of several coolings of each, the amorphous one of lowest energy was annealed by the learned potential PET-MAD. The amorphous ones were 4 from NEP89. VASP, in r²SCAN+rVV10 without spin, then relaxed each glass's atoms at 0 K. Springs hindered gas molecules from forming while it was hot. The density is an input. So fast a quench leaves far more dangling bonds than a real film has, and the composition may really crystallise or unmix.", "cell": "Number 4 of 4. One cell's values scatter about the glass's.", "atoms_in_the_cell": {"C": 96, "H": 6}, "structure": {"method": "A learned potential's quench, last relaxed in r²SCAN+rVV10 by our DFT code.", "cubic_cell_side_angstrom": 9.155, "positions_angstrom": {"C": [[4.06, 3.62, 7.24], [6.95, 7.04, 4.53], [5.36, 6.17, 0.28], [1.2, 8.49, 4.72], [6.52, 8.17, 9.06], [8.89, 2.23, 8.22], [0.11, 3.18, 0.14], [2.83, 2.9, 2.76], [4.49, 3.46, 4.29], [4.12, 3.6, 2.92], [7.18, 6.18, 7.46], [2.72, 8.56, 8.55], [0.23, 1.14, 7.28], [5.93, 0.41, 4.82], [8.38, 3.18, 3.4], [6.9, 2.02, 6.81], [2.11, 2.2, 6.79], [7.9, 8.05, 0.42], [2.59, 4.87, 8.9], [0.6, 8.48, 2.37], [6.18, 0.4, 8.55], [8.42, 6.54, 6.96], [2.29, 2.5, 4.07], [9.07, 8.13, 5.21], [5.94, 3.8, 0.17], [8.35, 8.4, 2.89], [9.1, 4.28, 4.06], [6.02, 6.91, 8.25], [1.93, 5.42, 0.83], [5.71, 2.64, 0.95], [0.84, 4.81, 1.7], [2.48, 5.78, 4.96], [1.46, 6.02, 5.99], [1.03, 3.35, 1.17], [3.92, 6.0, 5.03], [6.86, 1.18, 2.4], [8.31, 4.22, 0.14], [0.12, 5.62, 6.1], [2.32, 2.83, 1.44], [2.9, 8.86, 3.06], [8.15, 7.77, 4.27], [7.16, 3.91, 8.41], [7.26, 3.63, 2.7], [1.98, 5.64, 3.66], [2.12, 7.35, 8.06], [2.29, 8.89, 0.73], [5.69, 0.18, 2.23], [4.98, 7.04, 7.05], [6.3, 0.79, 7.12], [3.28, 2.86, 6.35], [0.89, 4.97, 3.22], [4.53, 4.69, 1.97], [0.93, 8.65, 1.02], [6.65, 2.9, 5.8], [6.75, 4.77, 7.14], [7.67, 2.62, 7.83], [1.61, 7.34, 6.71], [5.2, 0.06, 3.73], [4.81, 6.06, 3.93], [2.18, 8.27, 5.68], [8.9, 1.87, 3.6], [4.51, 1.89, 0.62], [3.87, 8.88, 4.1], [5.59, 0.16, 6.17], [4.47, 8.45, 6.65], [5.14, 4.8, 0.61], [4.5, 0.57, 1.33], [0.01, 9.01, 7.67], [6.3, 6.02, 3.87], [4.59, 5.99, 2.47], [9.04, 8.6, 9.13], [7.03, 5.21, 2.78], [4.75, 0.62, 8.91], [3.39, 2.85, 4.95], [7.34, 4.19, 5.87], [7.57, 7.58, 1.82], [7.71, 6.01, 1.92], [3.32, 3.74, 8.54], [6.09, 8.02, 1.51], [6.54, 2.53, 2.07], [0.05, 7.83, 6.72], [8.63, 4.62, 5.33], [8.68, 5.37, 0.99], [1.04, 1.74, 6.06], [3.5, 8.55, 5.45], [1.03, 1.93, 4.56], [5.17, 4.54, 6.63], [5.16, 6.87, 1.46], [2.17, 6.21, 8.86], [5.6, 3.76, 5.29], [3.86, 9.06, 7.99], [1.56, 8.6, 3.36], [4.65, 5.94, 6.34], [3.3, 2.74, 0.39], [3.23, 9.15, 1.72], [8.04, 0.8, 3.0]], "H": [[9.01, 6.16, 0.31], [6.8, 1.08, 9.13], [2.04, 2.07, 7.85], [6.41, 7.36, 5.41], [2.62, 6.04, 2.88], [6.9, 0.87, 4.71]]}}, "density": {"method": "It's an input.", "g_per_cm3": 2.51}, "pressure": {"method": "The static pressure at that density, in r²SCAN+rVV10 by our DFT code.", "known_error": "It was within 1.5 GPa of VASP's in 19 films. It depends on the quench, and isn't a prediction of a deposited film's stress.", "gpa": -0.6}, "thermal_conductivity": {"method": "Calculated by the harmonic theory of Allen and Feldman, in r²SCAN+rVV10 without spin, by our plane-wave PAW DFT code. That relaxed the cell's atoms again at its volume, to 0.003 eV/Å, and found its force constants by perturbation theory, at 500 eV and the k-point (¼, ¼, ¼). They were interpolated to 4×4×4 wavevectors. The long-ranged forces of the Born charges are left out in this cell, where the filled and empty levels at that k-point, which may be a defect's, lie within 0.5 eV, and the levels there are smeared by 0.05 eV. A mode's diffusivity sums its couplings to the others by the heat flux, and we gave that sum's delta function a Gaussian's standard deviation of 2.8 meV, which is four spacings of the lower half of the modes. The modes have Bose–Einstein statistics, and the structure is frozen at every temperature. Anharmonicity, the long free paths of sound waves, any electrons' heat and a film's interfaces are left out.", "known_error": "It failed its check, and can read far too low. For 17 films of silicon nitride, silicon and carbon at room temperature, it gave a median 0.7 of the measured value, and 0.4 to 1.0 for eight in ten. It told them apart no better than one constant does. Hydrogenated silicon came out at a third of the measured value, and a bulk diamond-like carbon at under a tenth. Three carbon films read 0.8 to 1.5 at room temperature, and 0.4 to 0.9 at 100 K.", "cautions": ["Some of these results are doubtful; see the notes after them."], "at_300_k_w_per_m_k": 1.86, "along_x_y_and_z_at_300_k_w_per_m_k": [2.0, 1.45, 2.14], "by_temperature_w_per_m_k": {"100 K": 0.442, "150 K": 0.828, "200 K": 1.22, "250 K": 1.57, "300 K": 1.86, "400 K": 2.31, "500 K": 2.6, "600 K": 2.8}, "notes_on_the_results": {"cautions": ["In this cell, halving or doubling the Gaussian changes the value at 100 K by 25%."]}}, "notes_on_the_results": {"remarks": ["2 of the 6 melts ended with crystallites or stacked layers, and are left out."]}, "run_times": ["r²SCAN+rVV10 relaxation, perturbation theory and Allen–Feldman sums in our DFT code (102 atoms): 343 s on 16 vCPUs (AMD EPYC)."]}